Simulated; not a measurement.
{"formula": "VNi6Pt2", "space_group": "C2/m", "property": "relaxed structure and formation energy", "method": {"name": "r²SCAN", "program": "dft", "known_error": "On magnetic metals in our tests, it missed measured formation enthalpies by 0.08 eV per atom and volumes by 2% on average. Its competing phases and elements may have used any of our builds. Put on one zero, their energies agreed within 0.13 meV per atom in nine of ten, but about one magnetic run in fifty ended in another state."}, "notes": ["A learned potential took the relaxation's first steps, and DFT finished it. No distortion of lower symmetry was looked for, except any that an order of spins or orbitals brings, so the crystal may be unstable against one.", "The values with spin–orbit coupling rest on a further run, with no atom moved and the spins started along c. All the others leave it out.", "The hull is built from a list of measured and predicted phases of these elements, in the same method. Most of those were relaxed by a learned potential and then loosely by DFT, which in a few left the potential's cell as it was.", "In our tests the cohesive energies of 22 transition metals missed by 0.4 eV per atom on average, and a compound carries its elements' errors in proportion.", "The states at the Fermi level are averaged over about 0.1 eV.", "A label such as Ni1 counts that element's sites, in the structure's order.", "The formation energy is relative to bcc V, ferromagnetic fcc Ni and fcc Pt.", "Our list of phases has no other structure of this formula, so none was compared.", "r²SCAN can give a metal moments that are too large, or that the real one lacks, and can choose the wrong order."], "values": {"formation_energy_eV_per_atom": -0.189, "energy_above_hull_meV_per_atom": 32, "cohesive_energy_eV_per_atom": 5.07, "band_gap_eV": 0.0, "states_at_fermi_level_per_eV_per_atom": 0.9, "unenhanced_sommerfeld_coefficient_mJ_per_K2_per_mol_of_atoms": 2.13, "density_g_per_cm3": 12.3, "volume_Å3_per_atom": 11.9, "magnetic_order": "ferrimagnetic", "kind_of_order_is_decided_in_this_method": true, "net_moment_μB_per_formula_unit": 3.42, "formation_energy_with_spin_orbit_eV_per_atom": -0.188, "band_gap_with_spin_orbit_eV": 0.0, "states_at_fermi_level_with_spin_orbit_per_eV_per_atom": 0.92, "dimensions_of_bonding": 3, "is_polar": false, "nearest_neighbours_Å": {"Ni–Ni": 2.43, "V–Pt": 2.54}, "neighbours": {"V": "4 Pt at 2.54 Å and 8 Ni (2 at 2.55, 4 at 2.57 and 2 at 2.58 Å) [cuboctahedron]", "Ni1": "7 Ni at 2.43 to 2.79 Å, 1 V at 2.55 Å and 4 Pt (2 at 2.60 and 2 at 2.66 Å) [cuboctahedron]", "Ni2": "8 Ni at 2.47 to 2.68 Å, 3 Pt at 2.58 Å and 1 V at 2.58 Å [cuboctahedron]", "Ni3": "8 Ni at 2.43 to 2.53 Å, 2 Pt at 2.56 and 2.59 Å and 2 V at 2.57 Å [cuboctahedron]", "Pt": "2 V at 2.54 Å, 9 Ni at 2.56 to 2.66 Å and 1 Pt at 2.65 Å [cuboctahedron]"}, "shortest_distances_of_other_pairs_Å": {"V–V": 3.58}, "lowest_mixture_of_other_formulas": [{"formula": "Ni", "share_of_atoms": 0.556}, {"formula": "VNiPt2", "space_group": "Pmmn", "share_of_atoms": 0.444, "formation_energy_eV_per_atom": -0.498, "structure_is_from": "Alexandria"}], "energy_above_that_mixture_meV_per_atom": 32}, "structure": {"cell": {"a": 10.875, "b": 3.581, "c": 5.797, "beta": 108.44}, "sites": [["V", "2a", 0, 0, 0], ["Ni", "4i", 0.1193, 0, 0.6849], ["Ni", "4i", 0.226, 0, 0.3268], ["Ni", "4i", 0.3301, 0, 0.9973], ["Pt", "4i", 0.4442, 0, 0.6732]], "relaxed_in": "r²SCAN", "before_relaxation": {"source": "a calculated one from the Alexandria database", "space_group": "C2/m", "cell": {"a": 10.887, "b": 3.634, "c": 5.848, "beta": 108.29}, "sites": [["V", "2a", 0, 0, 0], ["Ni", "4i", 0.1177, 0, 0.682], ["Ni", "4i", 0.2252, 0, 0.3257], ["Ni", "4i", 0.3308, 0, 0.9981], ["Pt", "4i", 0.4435, 0, 0.6731]]}}, "run_times": {"relaxation_and_ground_state": ["The learned potential PET-OMat, first guess at the structure, which DFT may not use (9 atoms): 8 s on 4 vCPUs (Intel Xeon).", "r²SCAN single point (9 atoms, 100 k-points, spin-polarised): 52 s on 4 vCPUs (AMD EPYC).", "r²SCAN single point (9 atoms, 432 k-points, spin-polarised, light settings): 31 s on 16 vCPUs (AMD EPYC).", "r²SCAN relaxation, 2 runs (spin-polarised): 23 s (9 atoms, 360 k-points, 5 steps) and 90 s (18 atoms, 225 k-points, 7 steps) on 16 vCPUs (AMD EPYC).", "r²SCAN single point (9 atoms, 432 k-points, light settings): 17 s on 4 vCPUs (AMD EPYC).", "r²SCAN single point, 50 runs (spin-polarised): from 10 s (9 atoms, 432 k-points, light settings) to 43 s (18 atoms, 256 k-points, light settings) on 16 vCPUs (AMD EPYC), summing to 19 min.", "r²SCAN single point with band energies, 2 runs (9 atoms, 972 k-points, bands at 293 k-points, spin-polarised): 47 to 68 s each on 16 vCPUs (AMD EPYC).", "r²SCAN single point with density of states (9 atoms, 225 k-points, 1,800-point k-mesh for the density of states, spin-polarised): 26 s on 16 vCPUs (AMD EPYC).", "r²SCAN+SOC single point with density of states (9 atoms, 225 k-points, 1,800-point k-mesh for the density of states): 82 s on 16 vCPUs (AMD EPYC).", "Together these used 6.7 vCPU-hours."]}}